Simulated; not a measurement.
{"material": "amorphous SiO₂/largely crystalline HfO₂ with an oxide layer of 50% Hg and 50% Sn", "family": "dipole layers between amorphous silica and largely crystalline hafnia", "design": {"dopant": "Hg", "codopant": "Sn", "share": 50}, "added_cations_1e14_per_cm2": {"Hg": 3.63, "Sn": 3.63}, "method": "Learned potentials made this structure. NEP89 quenched the two films, and PET-MAD relaxed them, and then, with every mass set to 25 u, melted the middle of the stack at 5000 K, held it at 3200 K for 4.5 ps, cooled it to 1400 K in 9 ps and then to 100 K, and relaxed it. r²SCAN at 500 eV (PAW, Γ point, dipole correction) then relaxed it for up to 12 steps, towards 0.12 eV/Å. Atoms tagged 0 stayed where the potentials put them, and those tagged 2 moved as one body. The undoped stacks' and crystalline oxides' values were calculated beforehand in the DFT code, with the same PAW files. A threshold shift is the vacuum step of a blank, which is the same stack with a layer of HfO₂, less this stack's.", "check_against_measurements": "This method missed its check: for six elements, differences between mean shifts were 0.32 V off, where 0.25 was allowed and predicting no change gives 0.44. That supports a large change's direction, and not its size. The other quantities are unchecked. No measured shift was compared for Hg. No measured shift was compared for Sn.", "limits": "There is no silicon channel, gate metal or fixed charge, and the layer was put at the interface by hand. The potentials have no explicit long-range electrostatics. PET-MAD's energies favour large dipoles more than r²SCAN's do, so it probably exaggerates differences between layers. The slab's free faces can set its gap. The melt's height is fixed by an assumed volume for each oxide, which the added thickness mostly repeats.", "note": "This is one small glass. Its step scatters from glass to glass by 0.6 to 1.2 V, depending on the layer, so only the mean of many is a prediction. A state's shares are as the DFT code divides it among the atoms, and another division would give other shares.", "zero_of_the_shifts": "The blank only adds HfO₂ to HfO₂, which should shift nothing, yet its vacuum step lies 0.26 ± 0.05 V from that of the stack with no layer, for an unknown cause. So the zero of these shifts is unsure by about that much, and those from the blank were mostly more negative than the measured ones.", "threshold_shift_of_all_cells_V": {"mean": -0.387, "standard_error": 0.074, "cells": 104, "mean_from_the_stack_with_no_layer": -0.126}, "left_out_of_the_mean_because": "the gap was under 0.2 eV", "r2SCAN": {"vacuum_step_hafnia_less_silica_eV": -1.23, "slab_gap_eV": 0.035, "highest_filled_state_shares": {"O": 0.96, "Si": 0.0, "Hf": 0.03, "Sn": 0.0, "Hg": 0.01}, "lowest_empty_state_shares": {"O": 0.96, "Si": 0.0, "Hf": 0.03, "Sn": 0.0, "Hg": 0.01}, "threshold_shift_V": -0.631, "largest_force_left_eV_per_angstrom": 0.082, "dopants": {"Hg": {"effective_coordination_number": 1.88, "oxygen_bond_angstrom": 2.137, "share_of_its_oxygens_on_Si": 0.43, "share_of_its_oxygens_on_Hf": 0.71}, "Sn": {"effective_coordination_number": 4.89, "oxygen_bond_angstrom": 2.019, "share_of_its_oxygens_on_Si": 0.15, "share_of_its_oxygens_on_Hf": 0.85}}, "Si_O_Si_bridges": 43, "oxygens_on_one_Si": 10, "O_O_bonds": 0}, "structure_from_the_learned_potentials": {"cell_angstrom": [10.5, 10.5, 29.0], "elements": "O O O O Si O Si O O O O O Si O O Si Si Si O Si Si O O O Si O Si O O Si O O O Si O O O O O Si Si O O Si O O O O O Si Si O O O O O O Si Si O Si O O O Si Si O O Si O O Si O Hf Hf O O O O O O O O O O O O Hf O O Hf Hf O O O Hf Hf O O Hf O Hf Hf O Hf Hf Hf Hf O O Hf O Hf O O O O O O O O O O Hf O O O O Hf Hf Hf Hf O O O O Hf O Hf O O Hf O O Sn Sn O O Hg Hg O Sn O O O O O O O Sn Hg O Hg O", "tags": "01001111001000010100011011110001001000001110110010001011111100011010110121211222221112211222122211121112112111222212111121112122211212222221211111111111111111111111", "positions_angstrom": [[7.958, 3.794, 7.524], [6.118, 8.49, 9.919], [5.118, 6.359, 5.224], [9.864, 5.05, 5.973], [2.901, 9.699, 9.43], [0.787, 2.812, 9.639], [3.298, 4.746, 10.926], [9.404, 5.248, 15.344], [9.252, 0.925, 7.675], [0.346, 1.408, 5.542], [4.629, 3.935, 11.38], [6.62, 9.999, 7.538], [1.799, 3.466, 8.486], [5.679, 4.941, 7.313], [5.818, 0.955, 5.365], [9.548, 7.61, 12.106], [1.825, 1.175, 6.22], [6.838, 7.263, 10.74], [1.164, 7.209, 6.431], [4.845, 2.131, 5.915], [5.746, 4.946, 5.68], [6.433, 3.683, 9.577], [7.123, 3.457, 12.04], [1.703, 10.051, 6.225], [2.676, 4.612, 13.816], [5.151, 7.933, 12.223], [10.093, 4.946, 13.94], [6.249, 5.844, 11.231], [5.318, 7.782, 7.553], [0.31, 5.913, 7.005], [3.46, 8.271, 5.879], [2.329, 4.504, 12.189], [8.858, 8.914, 8.704], [5.643, 9.071, 8.487], [3.141, 8.895, 10.763], [2.117, 8.838, 8.304], [7.311, 4.863, 5.215], [4.976, 3.59, 5.164], [1.847, 2.175, 7.508], [2.095, 8.552, 6.705], [9.202, 7.433, 9.228], [10.045, 8.98, 12.789], [7.525, 0.552, 9.73], [9.296, 1.217, 6.046], [9.941, 6.265, 12.944], [2.972, 4.089, 9.447], [4.357, 10.012, 8.805], [9.771, 6.56, 8.03], [7.823, 6.684, 9.567], [6.4, 3.652, 7.996], [5.002, 7.804, 5.953], [8.697, 2.614, 5.47], [10.127, 7.463, 10.576], [8.28, 0.032, 5.496], [10.098, 0.346, 10.02], [9.426, 10.161, 17.396], [3.468, 6.36, 10.88], [8.841, 0.046, 9.009], [7.863, 2.828, 13.36], [2.506, 7.976, 12.977], [6.719, 10.214, 5.9], [3.318, 1.574, 5.642], [5.481, 2.404, 7.426], [0.879, 1.39, 11.944], [0.85, 1.334, 10.323], [8.514, 4.124, 6.027], [2.193, 0.601, 9.763], [6.064, 8.851, 5.276], [6.17, 4.253, 11.056], [7.901, 7.802, 11.892], [1.253, 4.799, 7.737], [3.576, 7.733, 11.796], [6.22, 2.426, 22.013], [9.571, 9.546, 19.441], [7.684, 2.423, 23.405], [7.469, 6.467, 19.668], [10.238, 4.026, 20.177], [0.966, 5.926, 22.016], [0.967, 9.43, 22.013], [0.969, 2.429, 22.022], [8.942, 9.439, 21.815], [3.731, 7.68, 23.772], [10.252, 0.777, 20.155], [6.217, 5.039, 15.985], [2.602, 9.896, 15.885], [6.537, 4.171, 23.835], [3.694, 9.44, 21.816], [8.008, 5.886, 16.467], [4.462, 1.265, 15.362], [3.729, 4.178, 23.782], [5.107, 7.674, 22.306], [7.689, 5.923, 23.404], [6.511, 7.389, 17.051], [1.292, 7.678, 23.825], [8.945, 2.427, 21.823], [5.101, 0.676, 22.305], [5.109, 3.116, 15.877], [0.97, 5.802, 18.772], [6.609, 10.099, 16.015], [10.351, 0.679, 22.307], [4.519, 9.318, 18.111], [4.491, 6.177, 16.427], [3.059, 5.768, 19.672], [6.542, 7.674, 23.831], [9.427, 5.827, 19.55], [7.981, 8.968, 16.69], [7.689, 9.428, 23.402], [3.336, 9.512, 19.722], [2.45, 7.66, 19.662], [3.35, 5.98, 14.43], [2.439, 5.926, 23.402], [6.216, 9.425, 22.016], [2.438, 2.427, 23.41], [8.976, 4.178, 23.779], [5.179, 2.43, 17.826], [1.285, 0.676, 23.834], [9.285, 3.649, 13.38], [0.755, 1.852, 17.559], [1.041, 9.4, 18.46], [7.634, 9.18, 18.827], [8.976, 0.675, 23.78], [10.085, 7.734, 20.172], [9.321, 7.159, 17.675], [6.201, 7.747, 19.004], [6.534, 0.676, 23.831], [2.596, 6.973, 16.753], [3.727, 0.679, 23.778], [1.288, 4.18, 23.837], [10.354, 7.679, 22.303], [0.869, 2.394, 19.407], [2.39, 7.997, 14.96], [10.353, 4.175, 22.311], [4.912, 0.597, 20.23], [8.944, 5.929, 21.819], [8.981, 7.68, 23.772], [3.696, 5.924, 21.819], [2.438, 9.431, 23.4], [3.694, 2.431, 21.824], [5.101, 4.172, 22.31], [2.511, 3.692, 19.491], [6.218, 5.922, 22.02], [0.766, 0.105, 16.571], [4.829, 7.988, 20.341], [4.453, 8.19, 15.333], [0.938, 7.498, 17.74], [4.631, 10.024, 16.249], [3.775, 4.389, 16.584], [4.986, 4.058, 20.181], [6.695, 4.137, 19.024], [4.557, 1.617, 13.036], [6.835, 2.855, 14.583], [10.037, 0.434, 13.014], [4.606, 6.19, 18.475], [0.067, 0.64, 14.843], [0.59, 8.378, 15.883], [8.271, 1.282, 12.932], [2.482, 0.986, 19.531], [8.441, 4.632, 18.051], [8.079, 7.651, 15.118], [4.085, 2.299, 19.544], [6.392, 7.833, 13.915], [3.719, 3.404, 14.164], [6.114, 0.702, 11.222], [1.124, 4.592, 14.327]]}, "structure_after_r2SCAN": {"cell_angstrom": [10.5, 10.5, 29.0], "elements": "O O O O Si O Si O O O O O Si O O Si Si Si O Si Si O O O Si O Si O O Si O O O Si O O O O O Si Si O O Si O O O O O Si Si O O O O O O Si Si O Si O O O Si Si O O Si O O Si O Hf Hf O O O O O O O O O O O O Hf O O Hf Hf O O O Hf Hf O O Hf O Hf Hf O Hf Hf Hf Hf O O Hf O Hf O O O O O O O O O O Hf O O O O Hf Hf Hf Hf O O O O Hf O Hf O O Hf O O Sn Sn O O Hg Hg O Sn O O O O O O O Sn Hg O Hg O", "tags": "01001111001000010100011011110001001000001110110010001011111100011010110121211222221112211222122211121112112111222212111121112122211212222221211111111111111111111111", "positions_angstrom": [[7.958, 3.794, 7.524], [6.079, 8.466, 9.935], [5.118, 6.359, 5.224], [9.864, 5.05, 5.973], [2.884, 9.712, 9.426], [0.782, 2.812, 9.646], [3.182, 4.73, 10.914], [9.144, 5.142, 15.359], [9.252, 0.925, 7.675], [0.346, 1.408, 5.542], [4.518, 3.976, 11.433], [6.62, 9.999, 7.538], [1.799, 3.466, 8.486], [5.679, 4.941, 7.313], [5.818, 0.955, 5.365], [9.439, 7.545, 12.108], [1.825, 1.175, 6.22], [6.852, 7.207, 10.623], [1.164, 7.209, 6.431], [4.845, 2.131, 5.915], [5.746, 4.946, 5.68], [6.355, 3.686, 9.585], [6.966, 3.468, 12.059], [1.703, 10.051, 6.225], [2.413, 4.475, 13.738], [4.797, 7.995, 12.346], [9.846, 4.848, 13.948], [6.131, 5.88, 11.166], [5.318, 7.782, 7.553], [0.31, 5.913, 7.005], [3.46, 8.271, 5.879], [2.142, 4.434, 12.115], [8.858, 8.914, 8.704], [5.643, 9.071, 8.487], [2.98, 8.911, 10.784], [2.117, 8.838, 8.304], [7.311, 4.863, 5.215], [4.976, 3.59, 5.164], [1.847, 2.175, 7.508], [2.095, 8.552, 6.705], [9.2, 7.428, 9.212], [9.916, 8.922, 12.803], [7.534, 0.559, 9.733], [9.296, 1.217, 6.046], [9.737, 6.186, 12.972], [2.979, 4.065, 9.431], [4.357, 10.012, 8.805], [9.771, 6.56, 8.03], [7.815, 6.642, 9.473], [6.4, 3.652, 7.996], [5.002, 7.804, 5.953], [8.697, 2.614, 5.47], [10.064, 7.401, 10.598], [8.28, 0.032, 5.496], [10.084, 0.336, 10.034], [9.033, 9.908, 17.334], [3.294, 6.343, 10.859], [8.836, 0.05, 8.997], [7.652, 2.714, 13.328], [2.148, 7.806, 12.913], [6.719, 10.214, 5.9], [3.318, 1.574, 5.642], [5.481, 2.404, 7.426], [0.832, 1.346, 11.962], [0.838, 1.332, 10.323], [8.514, 4.124, 6.027], [2.188, 0.625, 9.753], [6.064, 8.851, 5.276], [6.046, 4.269, 11.048], [7.809, 7.746, 11.842], [1.253, 4.799, 7.737], [3.311, 7.697, 11.792], [5.656, 2.212, 21.935], [9.105, 9.333, 19.372], [7.121, 2.21, 23.328], [6.95, 6.327, 19.606], [9.692, 3.843, 20.078], [0.403, 5.713, 21.938], [0.404, 9.217, 21.935], [0.406, 2.216, 21.945], [8.379, 9.226, 21.737], [3.167, 7.466, 23.694], [9.732, 0.568, 20.082], [5.784, 4.862, 15.848], [2.184, 9.761, 15.824], [5.973, 3.958, 23.757], [3.13, 9.227, 21.739], [7.59, 5.661, 16.356], [4.145, 1.047, 15.18], [3.166, 3.964, 23.705], [4.543, 7.461, 22.228], [7.126, 5.71, 23.327], [6.071, 7.156, 16.996], [0.728, 7.465, 23.747], [8.382, 2.214, 21.746], [4.537, 0.463, 22.227], [4.772, 2.912, 15.674], [0.551, 5.676, 18.769], [6.173, 9.914, 16.033], [9.787, 0.466, 22.23], [4.02, 9.134, 18.05], [4.121, 6.072, 16.325], [2.579, 5.508, 19.614], [5.979, 7.461, 23.753], [8.884, 5.665, 19.507], [7.551, 8.766, 16.632], [7.126, 9.214, 23.324], [2.776, 9.363, 19.627], [2.034, 7.434, 19.704], [3.097, 5.827, 14.39], [1.876, 5.713, 23.324], [5.653, 9.212, 21.938], [1.874, 2.214, 23.332], [8.413, 3.965, 23.701], [4.583, 2.301, 17.69], [0.722, 0.463, 23.756], [9.074, 3.525, 13.417], [0.213, 1.68, 17.511], [0.665, 9.125, 18.438], [7.173, 8.99, 18.744], [8.413, 0.462, 23.702], [9.571, 7.525, 20.116], [8.865, 6.954, 17.611], [5.707, 7.61, 18.917], [5.97, 0.463, 23.753], [2.113, 6.723, 16.616], [3.164, 0.466, 23.701], [0.725, 3.967, 23.759], [9.791, 7.466, 22.225], [0.31, 2.197, 19.351], [1.986, 7.865, 14.891], [9.79, 3.962, 22.233], [4.364, 0.399, 20.126], [8.38, 5.716, 21.741], [8.418, 7.467, 23.694], [3.133, 5.711, 21.741], [1.875, 9.218, 23.322], [3.131, 2.218, 21.746], [4.538, 3.959, 22.232], [1.974, 3.486, 19.414], [5.654, 5.709, 21.942], [0.333, -0.043, 16.496], [4.266, 7.749, 20.231], [4.018, 8.022, 15.347], [0.445, 7.271, 17.568], [4.199, 9.867, 16.196], [3.37, 4.174, 16.444], [4.431, 3.875, 20.082], [6.169, 3.997, 18.984], [4.292, 1.266, 12.894], [6.595, 2.676, 14.541], [9.88, 0.392, 12.89], [4.1, 5.975, 18.367], [-0.257, 0.558, 14.773], [0.157, 8.243, 15.791], [8.086, 1.197, 12.832], [1.942, 0.801, 19.436], [7.907, 4.469, 17.996], [7.679, 7.435, 15.071], [3.534, 2.109, 19.469], [6.087, 7.639, 13.823], [3.443, 3.257, 14.083], [5.996, 0.707, 11.071], [0.881, 4.47, 14.277]]}, "run_times": ["melt and quench of 2 cells with the learned potential PET-MAD, 64 runs (164 atoms): 2,399 to 5,592 s each on 4 vCPUs (AMD EPYC, Intel Xeon).", "r²SCAN relaxation, 123 runs (164 atoms): 128 to 1,615 s each on 16 vCPUs (AMD EPYC, Intel Xeon).", "HSE06 single point, 4 runs (164 atoms): 412 to 1,012 s each on 16 vCPUs (AMD EPYC, Intel Xeon)."]}